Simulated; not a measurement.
{"formula": "C24H14", "space_group": "P2_1/c", "property": "effective masses", "method": {"name": "r²SCAN+rVV10 without spin–orbit coupling or phonons, as the bare bands' conductivity masses, averaged over each edge's carriers at 300 K", "program": "The DFT code and BoltzTraP2 26.3.1"}, "notes": ["A carrier's mass is the harmonic mean over directions.", "The distance to the next band is the least at one k-point, among the states within 0.1 eV of the edge.", "Values are capped at 50 mₑ. A heavier mass is only rough, and the interpolation's noise can make it far too light.", "Coordinates of k are in the reciprocal axes of the conventional cell."], "caution": "Some of these results are doubtful; see the notes after them.", "structure": {"cell": {"a": 11.504, "b": 5.394, "c": 11.157, "beta": 90.95}, "sites": [["C", "4e", 0.0238, 0.2536, 0.3931], ["C", "4e", 0.0318, 0.6026, 0.0275], ["C", "4e", 0.142, 0.2197, 0.3609], ["C", "4e", 0.1546, 0.6381, 0.9983], ["C", "4e", 0.1948, 0.1244, 0.7785], ["C", "4e", 0.2075, 0.0246, 0.4153], ["C", "4e", 0.2232, 0.6766, 0.5505], ["C", "4e", 0.3115, 0.1553, 0.7488], ["C", "4e", 0.3272, 0.5023, 0.8864], ["C", "4e", 0.3406, 0.6521, 0.5234], ["C", "4e", 0.3772, 0.3387, 0.8023], ["C", "4e", 0.3925, 0.6907, 0.943], ["H", "4e", 0.0216, 0.592, 0.6489], ["H", "4e", 0.1442, -0.0245, 0.7386], ["H", "4e", 0.187, 0.5474, 0.6142], ["H", "4e", 0.3493, 0.0308, 0.6837], ["H", "4e", 0.3908, 0.507, 0.5668], ["H", "4e", 0.4684, 0.1389, 0.2812], ["H", "4e", 0.484, 0.7085, 0.923]], "relaxed_in": "r²SCAN+rVV10", "starting_structure": "a measured one from the Crystallography Open Database"}, "values": {"electron_mass_mₑ": 3.0, "electron_masses_by_direction_mₑ": {"at 18° from [10−1]": 1.6, "at 16° from [101]": 3.5, "along b": 9.5}, "electron_density_of_states_mass_mₑ": 4.0, "effective_density_of_conduction_states_at_300_K_per_cm3": 2e+20, "conduction_bottom_at": "zone-boundary point k = (0.5, 0, 0)", "distance_to_the_next_conduction_band_eV": 0.0, "hole_mass_mₑ": 4.8, "hole_masses_by_direction_mₑ": {"along b": 1.7, "at 15° from a": 21, "at 15° from the normal to the ab plane": "over 50"}, "hole_density_of_states_mass_mₑ": 8.9, "effective_density_of_valence_states_at_300_K_per_cm3": 6.6e+20, "valence_top_at": "near k = (0.01, 0.46, 0.05)", "distance_to_the_next_valence_band_eV": 0.0}, "ground_state": {"method": "r²SCAN+rVV10", "program": "dft", "energy_above_hull_meV_per_atom": 149, "magnetic_order": "none"}, "notes_on_the_results": {"notes": ["The valence band comes within 0.02 eV of its top at the zone-boundary point k = (0, 0.5, 0.5) too.", "Holes, whose edge lies at a point near k = (0.01, 0.46, 0.05): 1.74 mₑ along b, 21.2 at 15° from a and 170 at 15° from the normal to the ab plane, with a harmonic mean of 4.79. Their band comes within 0.02 eV of that edge at the zone-boundary point k = (0, 0.5, 0.5). Their density-of-states mass, with all bands and valleys, is 8.88 mₑ. At the edge's own wavevector, the next band lies 0.02 eV lower. Among the states within 0.1 eV of the edge, that vertical distance falls to zero.", "The remaining notes are on the crystal's structure and ground state.", "Its volume ends 5% smaller than in the measured structure from which it began. The calculation leaves out thermal and zero-point expansion.", "In our tests on crystals of molecules, so narrow a gap in r²SCAN+rVV10 was typically 25 to 40% narrower than HSE06's, which may itself be too narrow."], "on_the_method": {"known_error": "We have no test on crystals of molecules or on bands as narrow as its holes', whose masses depend strongly on the functional, and whose real carriers often hop as small polarons."}}, "run_times": {"this_property": ["r²SCAN+rVV10 single point with band energies, 7 runs (76 atoms, 36 k-points): from 13 s (bands at 1 k-point) to 2.1 min (bands at 320 k-points) on 16 vCPUs (Intel Xeon), summing to 8.6 min.", "BoltzTraP2, band interpolation and Boltzmann transport (76 atoms, 4 bands, 481 irreducible k-points): 11 s on 4 vCPUs (AMD EPYC).", "Together these used 2.3 vCPU-hours."]}}